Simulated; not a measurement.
{"formula": "MnAsO4·H2O", "space_group": "C2/c", "property": "dielectric response", "method": {"name": "r²SCAN+U (U = 1.7 eV on Mn) finite displacements for the vibrations and the Born charges, by forces and Berry phases, and HSE06 perturbation theory for the electronic permittivity, at 0 K, in its magnetic order", "program": "dft", "known_error": "In our tests of this method on magnetic insulators in which HSE06 gave a value, most of them with a U, the electronic permittivity was typically 5% from the measured one (12 crystals, whose mean errors reached 10%), and the static one typically 7% (15, many measured at room temperature, whose mean errors reached 21%), but no tested crystal was molecular or hydrogen-bonded."}, "notes": ["Perturbation theory here doesn't take r²SCAN with spin, so the electronic permittivity is HSE06's, on the same structure.", "Harmonic stretches of bonds to H lie several per cent above the real ones.", "Any group that turns in the real crystal, and would add to the static permittivity, is held here in one orientation.", "The indices and the reflectance, at normal incidence, hold well below the gap and above the vibrations, and the polarisability is by Clausius and Mossotti's relation. A single permittivity is a mean over directions, and the single index and the reflectance follow from the mean electronic permittivity. The principal indices are listed lowest first, and the birefringence is their spread.", "Tensors have x along a and y in the plane of a and b, and a Born tensor is that of the atom at its site's listed position, with a row for each direction of the field. An element's sites are numbered in the structure's order.", "The listed frequencies are harmonic, at Γ and transverse, with each degenerate set given once. Stability away from Γ wasn't calculated.", "The remaining notes are on the crystal's structure and ground state.", "In our tests on oxides, the gap in r²SCAN with a U missed measured ones by 0.5 eV on average, and was about as often too wide as too narrow.", "r²SCAN+U can choose the wrong magnetic order, or give one to a crystal that really has none."], "structure": {"cell": {"a": 6.995, "b": 7.906, "c": 7.485, "beta": 111.78}, "sites": [["Mn", "4c", 0.25, 0.25, 0], ["H", "8f", 0.0827, 0.0324, 0.7004], ["As", "4e", 0, 0.4303, 0.25], ["O", "4e", 0, 0.8932, 0.25], ["O", "8f", 0.0278, 0.3089, 0.077], ["O", "8f", 0.2154, 0.4505, 0.8462]], "relaxed_in": "r²SCAN+U (U = 1.7 eV on Mn)", "starting_structure": "a calculated one from the Materials Project"}, "values": {"static_permittivity": 7.41, "electronic_permittivity": 3.31, "ionic_permittivity": 4.1, "refractive_index": 1.82, "principal_refractive_indices": [1.715, 1.836, 1.904], "birefringence": 0.188, "reflectance_below_the_gap": 0.085, "electronic_polarisability_Å3_per_formula_unit": 9.99, "static_permittivity_tensor": [[7.54, 0, -0.44], [0, 7.23, 0], [-0.44, 0, 7.46]], "electronic_permittivity_tensor": [[3.44, 0, -0.3], [0, 3.37, 0], [-0.3, 0, 3.13]], "born_charges_e": [{"site": "Mn", "mean": 3.42, "tensor": [[3.45, -0.85, 0.05], [-0.93, 3.69, -0.35], [-0.94, -0.38, 3.12]]}, {"site": "H", "mean": 0.68, "tensor": [[1.16, -0.45, -0.22], [-0.47, 0.5, 0.13], [-0.22, 0.09, 0.38]]}, {"site": "As", "mean": 4.12, "tensor": [[3.97, 0, -1.41], [0, 4.21, 0], [0.5, 0, 4.17]]}, {"site": "O1", "mean": -1.33, "tensor": [[-1.66, 0, -0.05], [0, -1.03, 0], [-0.07, 0, -1.29]]}, {"site": "O2", "mean": -1.92, "tensor": [[-2.35, 0.85, 1.12], [0.84, -1.66, -0.75], [0.8, -0.57, -1.75]]}, {"site": "O3", "mean": -1.87, "tensor": [[-1.69, 0.31, -0.2], [0.28, -2.27, 0.9], [-0.32, 0.93, -1.64]]}], "infrared_active_frequencies_cm-1": [120, 125, 182, 188, 232, 238, 267, 268, 280, 289, 320, 346, 358, 463, 497, 521, 534, 674, 782, 794, 823, 870, 902, 910, 1619, 3265, 3270], "permittivity_that_each_adds": [0.01, 0.07, 0.44, 0.04, 0.2, 0.21, 0.56, 0.04, 0.03, 0.3, 0.01, 0.32, 0.11, 0.09, 0.03, 0.17, 0.41, 0.09, 0.3, 0.25, 0.26, 0.01, 0.07, 0.0, 0.0, 0.05, 0.02], "other_optical_frequencies_cm-1": [84, 122, 138, 205, 228, 254, 257, 262, 297, 313, 413, 437, 482, 494, 676, 780, 792, 879, 887, 940, 945, 1608, 3260, 3271], "highest_polar_longitudinal_frequency_cm-1": 3332}, "ground_state": {"method": "r²SCAN+U", "program": "dft", "energy_above_hull_meV_per_atom": 0, "magnetic_order": "antiferromagnetic"}, "notes_on_the_results": {"notes": ["Of the 4.10 that the ions add to the mean permittivity, 0.56 comes from the vibration at 267 cm⁻¹ (kinetic energy 65% O, 22% Mn and 12% As), 0.44 from that at 182 cm⁻¹ (58% Mn and 34% O) and 0.41 from that at 534 cm⁻¹ (57% O, 28% Mn and 11% As). The polar vibrations' mean frequency, weighted by what each adds and taken over inverse squares, is 309 cm⁻¹. That leaves out those under 182 cm⁻¹, which together add only 0.08.", "The lowest optical vibration's kinetic energy is 66% O and 32% As, and the highest one's 92% H.", "The structure's symmetry forbids piezoelectricity.", "For comparison, the crystal was relaxed again and calculated wholly in PBEsol, with a U of 3.9 eV on Mn. Its volume there is 0.3% smaller. Its gap on the k-mesh is then 2.01 eV. That gives a mean electronic permittivity of 3.93 and a static one of 8.21, with the lowest vibration at 87 cm⁻¹. That relaxation, and any run in PBEsol with phonons or Berry phases, count in this record's times, but not in its values."]}, "run_times": {"this_property": ["r²SCAN+U finite-difference Γ-point phonons with their ground state (36 atoms, 40 k-points, spin-polarised): 8.7 min on 16 vCPUs (AMD EPYC).", "r²SCAN+U single point with Berry-phase polarisation, 28 runs (36 atoms, 80 k-points, spin-polarised): 18 s to 1.7 min each on 16 vCPUs, summing to 25 min.", "HSE06 single point (36 atoms, 16 k-points, spin-polarised): 5.8 min on 16 vCPUs (AMD EPYC).", "HSE06 DFPT permittivity and Born charges with their ground state (36 atoms, 16 k-points, further k-points of its own for the field's response, spin-polarised): 8.8 min on 32 vCPUs (AMD EPYC).", "PBEsol+U single point, 2 runs (36 atoms, 24 k-points, spin-polarised): 19 to 21 s each on 4 vCPUs (AMD EPYC).", "PBEsol+U single point (36 atoms, 120 k-points, spin-polarised): 18 s on 16 vCPUs (AMD EPYC).", "PBEsol+U search for the lowest filling of the orbitals (36 atoms, 8 k-points, spin-polarised, light settings): 13 s on 4 vCPUs (AMD EPYC).", "PBEsol+U relaxation (36 atoms, 24 k-points, spin-polarised, 7 steps): 15 s on 16 vCPUs (AMD EPYC).", "PBEsol+U single point with band energies, 2 runs (36 atoms, 120 k-points, spin-polarised): 21 s (bands at 22 k-points) and 33 s (bands at 84 k-points) on 16 vCPUs (AMD EPYC).", "PBEsol+U DFPT Γ-point phonons, permittivity and Born charges with their ground state (36 atoms, 40 k-points, further k-points of its own for the field's response, spin-polarised): 3.9 min on 16 vCPUs (AMD EPYC).", "Together these used 17 vCPU-hours."]}}